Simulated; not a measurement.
{"step": "Mo((CH3)3CN)2(N(CH3)2)(NH3)* → Mo((CH3)3CN)2(N(CH3)2)* + NH3*", "face": "β-Mo₂N(001)", "about": "Part of a network of reactions for the thermal atomic layer deposition of Mo2N on itself. The slab was cut from the crystal at rev-vdW-DF2's lattice (a = 4.244, c = 7.987 Å), and is 10.3 Å thick, with its lowest 67% of atoms held and Mo and N outermost. In rev-vdW-DF2 it had the lowest surface energy of 12 endings with the film's own formula, of 8 low-index faces that aren't polar, each in its smallest cell. In rev-vdW-DF2's tests of this slab with Cl, CO and an adatom, a finer k-mesh than the energies' moved an energy of adsorption by up to 0.03 eV (1.3%), a wider cell (where the site was the same) by 0.01 eV (0.4%), and more held layers by 0.01 eV (0.6%), where the percentages are of those energies' mean size. In rev-vdW-DF2 3.5% of the bulk crystal's phonon modes are imaginary, down to 125i cm⁻¹, so it may distort, though this slab didn't. By that functional's static energies this ending would take up more N wherever the film is stable, so a lone fragment here binds to a face that would probably be partly covered. Vibrations are taken on a rigid slab, so by the reduced mass the stretch of a bond to one of its N, other than H's, can be a quarter or more too low. The film is taken to be this form of the crystal, though it may grow in another, or be amorphous.", "method": "Plane-wave PAW DFT in our DFT code. rev-vdW-DF2 made the structures and vibrations, from starts that learned potentials proposed, and r²SCAN+rVV10, optB88-vdW and RPBE are single points on those structures. optB88-vdW is close kin to rev-vdW-DF2, so their agreement shows little, and RPBE has no dispersion, so it binds large fragments too weakly. A star marks what is adsorbed. Each fragment is alone in its cell on a clean face, where a film that grows is crowded and rough. Energies are electronic, with no zero-point energy unless they say so. The slab is Mo108N54, with its lowest 108 atoms held, in a cell of 1.62 nm² by 30 Å, with a dipole correction. Its k-mesh is 2×2 shifted for structures and 2×2 shifted for energies, which are extrapolated from a Gaussian smearing of 0.2 eV. Each energy had a search for lower electronic states. rev-vdW-DF2's also tested for a magnet, and the other methods have spin only where it found one. Wavenumbers are with the slab held still, so by the reduced mass the stretch of a bond to one of its atoms is too low, by up to about half where that atom is much the lighter. Reactants and products are each at their lowest found, and apart, from runs that aren't among those timed here. Atoms count as bonded within 1.22 times the sum of their covalent radii plus 0.1 Å, and hollows of different stacking aren't told apart.", "search": "The learned potential PET-MAD began 18 scans and 40 guesses with the bonds half made, and refined the lowest, which it also tried at 24 other places. Another learned potential climbed from 32 copies of the lowest tops. DFT tried 2 of the lowest paths, and a lower one may exist. Moves between sites and conformers are taken to be faster than the step. One calculator jumped between all these structures, which is the likely cause of any warning on its trajectory's energy.", "known_errors": ["Against 15 barriers of small molecules on Ru, Rh, Ir and NiAl, derived from measurements (three are those of functionals that match molecular beams, one of them RPBE), the mean absolute error was 0.41 eV (46% of the mean size) in rev-vdW-DF2, 0.50 (55%) in r²SCAN+rVV10, 0.35 (39%) in optB88-vdW and 0.16 (18%) in RPBE. On average rev-vdW-DF2 put the 7 from the gas 0.56 eV (77%) too low, the 5 splittings on the surface 0.29 eV (31%) too low and the 3 recombinations 0.28 eV (22%) too high. In rev-vdW-DF2, 29 differences between them of over 0.2 eV (0.87 on average) were 58% off, and 86% had the right sign. So rev-vdW-DF2 missed our pass mark (0.2 eV and 25%, with differences under 50% off and 85% right in sign). RPBE met it. Trends between faces are barely tested. No measured case had a halogen, a precursor or a large ligand, or was on Mo or a silicide.", "In all 26 whole reactions that were checked against tabulated enthalpies (of metal halides, carbonyls and RuO₄), all four methods put the way from the gaseous precursor to the film too far uphill, by a mean 1.6 to 1.9 eV a molecule (47% to 57% of the mean size). Their spread doesn't show this error, and how it's shared among the steps is unknown.", "A random 162 steps were searched again on PET-MAD alone, about three times as hard and from another seed. In rev-vdW-DF2 its top was over 0.1 eV lower (about 14% of a typical barrier) in 24, and that much higher in 11. Only 10 of the lower ones were converged saddles that lead to the products, and those were at most 0.5 eV lower.", "As a test of the program alone, VASP made r²SCAN+rVV10 single points on the same structures for 1099 steps of smaller fragments without spin. Its barriers differed from our DFT code's by a mean 0.004 eV (0.6% of their mean size), and by at most 0.03."], "outcome": "The top is a saddle that was converged on DFT's forces, with a negative curvature along its mode. DFT relaxations from its two sides gave the structures before and after it. Those could stop at 0.05 eV/Å, so either may be a shelf and no true minimum.", "top_above_the_reactants_eV": {"rev-vdW-DF2": 0.13, "r²SCAN+rVV10": 0.09, "optB88-vdW": 0.16, "RPBE": 0.2, "range": "0.11 eV, 76% of their mean size (0.07 eV without RPBE)"}, "reaction_energy_eV": {"rev-vdW-DF2": -0.64, "r²SCAN+rVV10": -0.64, "optB88-vdW": -0.6, "RPBE": -0.83, "range": "0.23 eV, 34% of their mean size (0.04 eV without RPBE)", "signs": "agree"}, "rates": {"about": "By transition-state theory, at kT/h over the highest in free energy of the top and the two sides, with no tunnelling, diffusion or count of equivalent paths. Where two fragments meet, a constant is per site, and is to be multiplied by both coverages. The adsorbate's atoms vibrate harmonically on a rigid slab, with imaginary modes and those under 50 cm⁻¹ raised to that, which understates the entropy of what is loosely bound.", "°C": [200, 300, 400], "forward": {"rev-vdW-DF2_zero_point_change_to_the_top_eV": -0.02, "rev-vdW-DF2_prefactor_over_the_top_at_300_°C_per_s": "1.9e+12", "log10_rate_constant_per_s": {"rev-vdW-DF2": [11.0, 11.2, 11.4], "r²SCAN+rVV10": [11.5, 11.7, 11.8], "optB88-vdW": [10.7, 11.0, 11.2], "RPBE": [10.3, 10.6, 10.9], "range": [1.2, 1.1, 0.9], "range_without_RPBE": [0.8, 0.7, 0.6]}}, "backward": {"rev-vdW-DF2_zero_point_change_to_the_top_eV": -0.02, "rev-vdW-DF2_prefactor_over_the_top_at_300_°C_per_s": "2.8e+11", "log10_rate_constant_per_s": {"rev-vdW-DF2": [3.5, 4.9, 5.8], "r²SCAN+rVV10": [3.9, 5.2, 6.1], "optB88-vdW": [3.5, 4.9, 5.9], "RPBE": [0.7, 2.6, 3.9], "range": [3.2, 2.6, 2.2], "range_without_RPBE": [0.4, 0.3, 0.3]}}}, "in_rev-vdW-DF2": {"apart": {"Mo((CH3)3CN)2(N(CH3)2)(NH3)*": "Mo to 4 Mo; N to 1 Mo (×3)", "Mo((CH3)3CN)2(N(CH3)2)*": "Mo to 4 Mo; N to 1 Mo (×3)", "NH3*": "N to 1 Mo"}, "along_the_path": {"before": {"eV_against_the_top_on_the_structures_mesh": -0.12, "parting_Mo1–N39_Å": 2.33, "bonded": "Mo to 4 Mo; N to 1 Mo (×3)"}, "top": {"eV_against_the_top_on_the_structures_mesh": 0.0, "parting_Mo1–N39_Å": 2.6, "bonded": "Mo to 4 Mo; N to 1 Mo (×4)"}, "after": {"eV_against_the_top_on_the_structures_mesh": -0.12, "parting_Mo1–N39_Å": 3.09, "bonded": "Mo to 4 Mo; N to 1 Mo (×4)"}}, "at_the_top": {"bonds_to_the_slab_Å": {"Mo1–Mo(s)": [2.73, 2.73, 2.9, 3.11], "N15–Mo(s)": [2.04], "N29–Mo(s)": [2.02], "N34–Mo(s)": [2.2], "N39–Mo(s)": [2.57]}, "own_bonds_Å": {"C2–C6": 1.54, "C6–C7": 1.54, "C6–C11": 1.54, "Mo1–N15": 1.9, "C6–N15": 1.47, "C16–C20": 1.54, "C20–C21": 1.54, "C20–C25": 1.54, "Mo1–N29": 1.96, "C20–N29": 1.47, "Mo1–N34": 2.23, "C30–N34": 1.47, "N34–C35": 1.48, "Mo1–N39": 2.6}, "bader_charge_e": -1.02, "bader_charges_e": {"Mo1": 1.24, "C2": 0.01, "C6": 0.37, "C7": 0.01, "C11": -0.02, "N15": -1.09, "C16": -0.02, "C20": 0.38, "C21": 0.02, "C25": 0.01, "N29": -1.15, "C30": 0.3, "N34": -1.1, "C35": 0.29, "N39": -1.1}, "work_function_eV": {"clean": 4.16, "with_it": 3.04}, "d_band_centre_of_the_bonded_atoms_when_clean_eV": -0.31, "largest_move_of_a_slab_atom_Å": 0.19, "wavenumbers_cm-1": "138i 69 78 85 97 107 114 123 135 145 164 177 187 194 203 209 218 220 223 242 243 253 268 280 286 290 300 303 319 328 333 348 363 375 395 409 445 457 483 501 510 514 519 548 585 636 767 772 866 871 886 888 910 919 922 962 971 978 981 1004 1005 1006 1066 1095 1119 1136 1144 1153 1176 1181 1183 1187 1192 1275 1285 1306 1323 1344 1353 1366 1392 1402 1404 1412 1416 1419 1424 1426 1430 1434 1435 1439 1445 1450 1454 1463 1486 1547 1555 2726 2748 2818 2837 2848 2870 2872 2886 2937 2939 2942 2959 2965 2967 2987 2998 3000 3015 3017 3024 3034 3039 3061 3078 3089 3324 3424", "structure_Å": "Mo1 0.00 0.00 1.80; C2 -2.27 0.27 4.25; H3 -1.63 -0.60 4.45; H4 -1.67 1.18 4.31; H5 -3.04 0.32 5.04; C6 -2.93 0.15 2.86; C7 -3.93 -1.01 2.89; H8 -3.46 -1.96 3.19; H9 -4.76 -0.80 3.59; H10 -4.40 -1.13 1.89; C11 -3.69 1.46 2.56; H12 -4.44 1.25 1.75; H13 -4.30 1.79 3.42; H14 -3.01 2.27 2.28; N15 -1.90 -0.08 1.83; C16 1.78 3.85 2.55; H17 1.44 4.48 1.68; H18 2.69 3.29 2.29; H19 2.04 4.56 3.35; C20 0.61 2.93 2.96; C21 -0.64 3.80 3.18; H22 -1.48 3.21 3.56; H23 -0.43 4.62 3.88; H24 -0.94 4.25 2.21; C25 1.01 2.27 4.30; H26 1.01 3.01 5.11; H27 2.02 1.83 4.26; H28 0.30 1.47 4.58; N29 0.34 1.92 1.93; C30 1.50 -2.73 2.71; H31 1.48 -2.50 3.80; H32 2.42 -2.35 2.27; H33 1.52 -3.83 2.62; N34 0.30 -2.19 2.05; C35 -0.84 -2.90 2.68; H36 -0.87 -2.70 3.77; H37 -0.72 -3.99 2.54; H38 -1.78 -2.58 2.22; N39 2.56 0.08 2.25; H40 3.47 -0.31 1.92; H41 2.70 1.09 2.35; H42 2.41 -0.32 3.19; Mo(s) -1.87 -0.08 -0.20; Mo(s) 2.29 -0.08 -0.30; Mo(s) 0.27 -2.13 -0.15; Mo(s) 0.27 1.96 -0.09"}}, "notes": ["Whatever has over nine atoms other than H is in a wider cell than the rest. Each energy is taken against its own cell's clean slab."], "doubts": ["Some of these results are doubtful; see the notes after them."], "notes_on_the_results": {"doubts": ["Mo((CH3)3CN)2(N(CH3)2)(NH3)* had the program's warning on its electronic state: density in vacuum.", "Mo((CH3)3CN)2(N(CH3)2)* had the program's warning on its electronic state: density in vacuum.", "NH3* had the program's warning on its electronic state: density in vacuum."]}, "run_times": ["a search for a fragment's poses with the learned potential PET-MAD (204 atoms): 4,234 s on 16 vCPUs (Intel Xeon).", "a search for a step's saddles with the learned potential PET-MAD (204 atoms): 2,531 s on 16 vCPUs (Intel Xeon).", "rev-vdW-DF2 search for a saddle and its ends in our DFT code, with the learned potential PET-MAD choosing the steps, 2 runs (204 atoms): 1,514 to 2,022 s each on 16 vCPUs (AMD EPYC).", "rev-vdW-DF2 relaxation of a slab in our DFT code (162 atoms): 446 s on 16 vCPUs (Intel Xeon).", "rev-vdW-DF2 single point on a slab in our DFT code, with a search for lower electronic states, 3 runs (162 to 204 atoms): 199 to 755 s each on 16 vCPUs (AMD EPYC, Intel Xeon).", "r²SCAN+rVV10 single point on a slab in our DFT code, with a search for lower electronic states, 2 runs (162 to 204 atoms): 519 to 596 s each on 16 vCPUs (AMD EPYC, Intel Xeon).", "optB88-vdW single point on a slab in our DFT code, with a search for lower electronic states, 2 runs (162 to 204 atoms): 121 to 201 s each on 16 vCPUs (AMD EPYC).", "RPBE single point on a slab in our DFT code, with a search for lower electronic states, 2 runs (162 to 204 atoms): 101 to 108 s each on 16 vCPUs (AMD EPYC, Intel Xeon).", "searches for saddles and their ends with a learned potential, and not DFT (204 atoms): 26 s on one shared H100.", "rev-vdW-DF2 force constants of an adsorbate by finite differences in our DFT code, 7 runs (204 atoms): 2,051 to 7,488 s each on 16 vCPUs (AMD EPYC, Intel Xeon)."]}